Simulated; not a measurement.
{"formula": "Pb(VO)2(PO4)2", "space_group": "P2_1/c", "property": "magnetic ordering temperature, exchange couplings and magnons", "method": {"name": "r²SCAN+U (U = 1 eV on V) fit to collinear orders' energies, with a classical Monte Carlo", "program": "The DFT code and UppASD 6.0.2", "known_error": "On oxides and fluorides with a U it was mostly too low, and came within a quarter of the measured ordering temperature for 7 of 9 in our first test but only 1 of 11 in a second, where it gave 0.1 to 2 times the measured one, and it was far too high for a ferromagnetic iodide."}, "notes": ["The couplings are from the energies of collinear orders, with the relaxed crystal held. 34 runs were made, in cells of up to 120 atoms. The k-meshes have 6 to 12 points.", "The Curie–Weiss temperature is much rougher than an ordering temperature, and can have the wrong sign where couplings compete.", "A coupling's neighbours are the number of such pairs that an atom of its first site has, on average.", "With the same couplings, quantum spins S would have mean-field and Curie–Weiss temperatures (S + 1)/S times as large as these classical ones.", "With a U the couplings and magnons may still be too strong. Classical spins order too low, which can hide that in the temperature.", "An element's sites are numbered as they come in the structure.", "The values leave out spin–orbit coupling.", "The remaining notes are on the crystal's structure and ground state.", "r²SCAN+U can choose the wrong magnetic order, or give one to a crystal that really has none.", "A U can give moments to a compound with one d electron that really has none, as it does the metal SrVO₃, and VO₂, whose ions really pair."], "caution": "Some of these results are doubtful; see the notes after them.", "values": {"neel_temperature_K": null, "mean_field_temperature_K": 8.2, "curie_weiss_temperature_K": -2.2, "model_keeps_the_order": true, "magnon_bandwidth_meV": null, "mean_spins_with_what_they_induce_μB": {"V1": 1.0, "V2": 1.0}, "chief_couplings": [{"pair": "V1–V2", "distance_Å": 3.59, "neighbours": 1, "spins": "opposed", "J_meV": -0.09}, {"pair": "V1–V2", "distance_Å": 4.32, "neighbours": 1, "spins": "parallel", "J_meV": 0.04}, {"pair": "V1–V2", "distance_Å": 5.17, "neighbours": 1, "spins": "parallel", "J_meV": 0.12}, {"pair": "V1–V2", "distance_Å": 5.23, "neighbours": 1, "spins": "opposed", "J_meV": 0.07}, {"pair": "V1–V2", "distance_Å": 6.19, "neighbours": 1, "spins": "parallel", "J_meV": 0.04}, {"pair": "V1–V2", "distance_Å": 7.03, "neighbours": 1, "spins": "parallel", "J_meV": 0.25}, {"pair": "V2–V2", "distance_Å": 5.16, "neighbours": 1, "spins": "opposed", "J_meV": -0.39}, {"pair": "V2–V2", "distance_Å": 5.22, "neighbours": 2, "spins": "opposed", "J_meV": 0.15}, {"pair": "V2–V2", "distance_Å": 5.44, "neighbours": 2, "spins": "parallel", "J_meV": 0.08}, {"pair": "V2–V2", "distance_Å": 7.19, "neighbours": 2, "spins": "opposed", "J_meV": -0.03}, {"pair": "V1–V1", "distance_Å": 5.22, "neighbours": 2, "spins": "opposed", "J_meV": -1.01}]}, "structure": {"cell": {"a": 5.223, "b": 8.69, "c": 16.687, "beta": 90.9}, "sites": [["Pb", "4e", 0.0463, 0.1994, 0.1814], ["V", "4e", 0.1446, 0.6667, 0.5674], ["V", "4e", 0.4575, 0.0372, 0.3471], ["P", "4e", 0.3566, 0.2155, 0.5199], ["P", "4e", 0.3706, 0.0864, 0.8241], ["O", "4e", 0.1075, 0.1853, 0.0232], ["O", "4e", 0.1398, 0.0558, 0.8782], ["O", "4e", 0.1845, 0.6731, 0.1132], ["O", "4e", 0.2108, 0.5549, 0.8115], ["O", "4e", 0.322, 0.5128, 0.2493], ["O", "4e", 0.3372, 0.0998, 0.4521], ["O", "4e", 0.3569, 0.1379, 0.6039], ["O", "4e", 0.3741, 0.5385, 0.6358], ["O", "4e", 0.3742, 0.2433, 0.2989], ["O", "4e", 0.4048, 0.6839, 0.4865]], "relaxed_in": "r²SCAN+U (U = 1 eV on V)", "starting_structure": "a measured one from the Crystallography Open Database"}, "ground_state": {"method": "r²SCAN+U", "program": "dft", "energy_above_hull_meV_per_atom": 0, "magnetic_order": "antiferromagnetic"}, "notes_on_the_results": {"notes": ["Some of its fitted couplings may be false, so none of these values can be relied on.", "They are fitted to E = −Σ J e·e over pairs of unit vectors, so a positive J favours parallel spins. There are 21 couplings, out to 7.5 Å, which take in those of longer bonds. Of the couplings, 10 are too small to tell from none, and taken as none. The fit misses the energies by 0.04 meV per spin, where those energies span 1.5 meV per spin. So large a misfit could hide weak couplings that matter, so the results are rough.", "All of one atom's couplings add up to: V1 +2.48, V2 +0.77 meV. In such a sum each counts as positive where it favours this order. In the model, parallel spins lie 1.1 meV per spin above this order, with the structure held.", "This order isn't quite stable in the model, but cooling it in UppASD finds nothing that is lower by a thousandth of its energy.", "In a classical Monte Carlo (UppASD) it orders at 3.2 K, against 8.2 K in mean field. Many other orders have almost the same energy, and the order in which the simulated sample began may only be frozen in, so the Monte Carlo's figure is an upper bound.", "Since this order isn't stable in the model, it has no magnons.", "The fit has strong couplings of opposite signs at about 5.2 Å. They may stand in for a longer bond that it lacks, in which case its ordering temperature and magnons may be far off."]}, "run_times": {"this_property": ["r²SCAN+U single point, 34 runs (spin-polarised): from 18 s (60 atoms, 12 k-points) to 83 s (120 atoms, 8 k-points) on 16 vCPUs (AMD EPYC), summing to 21 min.", "UppASD, classical Heisenberg Monte Carlo temperature scan with the model's ground state (16 spins and 84 couplings per cell, supercells of some thousands of spins): 57 s on 16 vCPUs (AMD EPYC).", "Together these used 6.0 vCPU-hours."]}}